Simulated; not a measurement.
{"defect": "a dangling bond on Si, backed by two Ge and one O", "passivant": "NH₂", "place": "0.4 Å into the Si₀.₇₅Ge₀.₂₅ from interface 4, the lower (001) face of Si₀.₇₅Ge₀.₂₅ under SiO₂", "stack": "HfO₂/SiO₂ on Si₀.₇₅Ge₀.₂₅(001)", "series": ["one dangling bond's passivants (at H114, a dangling bond on Si, backed by two Ge and one O) in a stack of HfO₂/SiO₂ on Si₀.₇₅Ge₀.₂₅(001), by the passivant", "NH₂ on the dangling bonds in a stack of HfO₂/SiO₂ on Si₀.₇₅Ge₀.₂₅(001)", "NH₂, at the dangling bond that H114 leaves in a stack of HfO₂/SiO₂ on Si(001), and in stacks of the same bonding, by the channel's share of Ge"], "model": "The clean cell has 289 atoms and is 10.9 × 10.9 Å in the plane. It repeats 16 Å of Si₀.₇₅Ge₀.₂₅, 6 Å of amorphous SiO₂, 10 Å of amorphous HfO₂ and 6 Å of amorphous SiO₂, with no vacuum. The cell is a periodic stack of 16 Å of Si₀.₇₅Ge₀.₂₅(001), at Si's r²SCAN lattice in the plane, and 10 Å of amorphous HfO₂, of about 9.5 g/cm³, with 6 Å of amorphous SiO₂ between them on each side. The alloy is ordered, and its outermost plane on each face is all Si. The channel's two faces have 24 Si–O and 4 Si–H bonds, and 2 Si–Si between their own atoms. The film has just enough oxygen to close every shell. The learned potentials NEP89 and PET-MAD melted the film and cooled it over about 160 ps, with restraints that kept the faces' chosen bonds, the layers and a small dipole, and kept it from crystallising. It was chosen from several such quenches for a clean gap and a weak field in the channel, in r²SCAN, as HfO₂/SiO₂ on Si(001), whose elements were then changed. r²SCAN made and undid 12 defects in it, to let it settle, and relaxed its atoms and its period. A real interface has many local structures, and this is only one model.", "method": "Plane-wave PAW DFT in our DFT code, with waves that fade out about a cutoff of 510 eV and end at 561, the one k-point (¼, ¼, ¼) and 0.01 eV of Gaussian smearing. The meta-GGA r²SCAN and the screened hybrid HSE06 each relaxed all the atoms, at a fixed lattice. The learned potential PET-MAD, which knows no charge, relaxed 10 starts of the bare defect and 62 with the passivant, and proposed their forms. Rough neutral single points, and then the relaxed states' orbitals, suggested which charges could be stable with the Fermi level between about -1.6 and 2.5 eV on HSE06's scale below. No charge past ±4 was tried, nor past ±2 in a cell that differs from the clean one only by an O atom or an added H. r²SCAN relaxed the likeliest forms, and any that were built by rule, with the charge +1, 0 or −1 when bare and +2, +1 or 0 with the passivant. In each charge that the passivated one held, it also relaxed any new form among the lowest two that another learned potential found from those forms and 32 or more distortions. For the passivated defect that search had two rounds, whose starts and forms are counted together, repeats included. The second had more and other distortions, and handed up to twice as many forms to r²SCAN. HSE06 relaxed the lowest of them, and further starts. Each charge's lowest state was then solved again with a free spin and a search for lower electronic states. A charge counts only if it stays at the defect, and its periodic images are removed by this study's own solution of Komsa and Pasquarello's model for layered dielectrics. The single points are only of the charges that HSE06 holds. So small a cell can't show a shallow level. A layer's band edges are calculated apart, in the same functional on a k-mesh, and lined up by the potential at its inner atoms. They are the bulk material's, and lack a thin layer's confinement, though a monolayer's are those of the lone sheet. A crystal's have r²SCAN's shift from spin–orbit coupling, which nothing else has, and a glass's lie in the tails of its bands. No energy has vibrations or temperature.", "known_errors": "Against 10 measured activation energies of H₂'s reaction with dangling bonds and of the H's loss, with zero-point terms, HSE06 was 0.35 eV off on average (16% of their size). That missed our marks, but beat predicting no change between like cases. The others' mean misses were: HISS 0.36 eV (17%), r²SCAN 0.39 eV (18%). At the Si and Ge of a channel, its barriers counted from H₂ in the gas were on average 0.33 eV too low (21%), and its energies to free an H atom 0.48 eV too high (18%). Some of the measured barriers count from H₂ dissolved in the oxide, which could move that first error by 0.1 eV (6%) either way. Those are all in Si, SiGe, SiC or SiO₂, and no other material's, passivant's or step's energy was checked. r²SCAN's anharmonic X–H stretches were on average 2.6% from 12 measured ones, some of them on free surfaces. That failed our check, as it did no better between like cases than predicting no change. Against 10 measured levels of dangling bonds at Si and SiC under SiO₂, HSE06 was 0.58 eV off on average (28% of the gap). That failed our check, as it did no better between like cases than predicting no change. On Si its +1/0 levels were on average 0.31 eV too low (28%), and its 0/−1 levels 0.13 eV too high (12%). On SiC those of a C adatom over a second-layer C, which may not be the measured centre, were 2.01 eV too high (62%). Against 46 measured levels of main-group defects in bulk crystals, placed in the middle of such stacks' channels, HSE06 gave a value for 43, and was 0.13 eV off on average (7% of the gap). That missed our marks, but beat predicting no change between like cases. Against 24 measured levels of transition metals placed likewise, HSE06 was 0.18 eV off on average (13% of the gap). That passed our check. Against 9 measured levels in insulators, which are less surely assigned, HSE06 gave a value for 7, and was 0.54 eV off on average (8% of the insulator's calculated gap), mostly too low. That missed our marks, but beat predicting no change between like cases. Against 36 measured valence offsets at insulators, HSE06 was 0.73 eV off on average (36% of their size), mostly too low. That missed our marks, but beat predicting no change between like cases. HSE06's isotropic hyperfine couplings were a median of 22% from 9 measured ones. That missed our marks, but beat predicting no change between like cases. This stack's HSE06 barrier for holes from amorphous HfO₂ into amorphous SiO₂, as a mean over its interfaces, is 0.54 eV (53%) under the median of 2 laboratories' measurements. A 4×4 k-mesh moved r²SCAN's formation energies of seven defects by up to 0.03 eV (about 1%) in a stack on Si that is 12 Å wide, and a Si vacancy's by 0.18 eV (about 5%) in one of 11 Å. The search for forms had one round unless the method says two, and it can miss a lower one, above all in a glass. After one round, a harder search put some charge over 0.1 eV lower in r²SCAN in 18 of 70 random defects, by 0.55 eV on average (19% of those formation energies) and up to 1.3. After two, a third round did so in 8 of 50 others, by 0.47 eV on average (23% of those formation energies) and up to 1.0. A state with fewer than two unpaired electrons had our DFT code's light search for lower electronic states, and its standard one lowered none of 180 such states. In 139 defects, VASP's r²SCAN levels on the same structures differed by 0.02 eV on average (0.8% of the first layer's HSE06 gap). In 73 cases drawn at random, a wider search from another seed found a passivated form over 0.1 eV lower in r²SCAN for 21, by up to 3.44 eV (74% of its binding energy). In 69 cases, VASP's r²SCAN binding energy on the same structures differed by 0.03 eV on average (0.5%).", "notes": ["The stack was built round an H atom at this site, so a larger passivant may have less room than one that was there as the insulator grew.", "In each charge the search preferred forms in which the passivant stays as a cap on that atom. One with other bonds can be lower.", "Bare: At a level outside the gap of Si₀.₇₅Ge₀.₂₅, one of the two charges would in time give its carrier to those bands. It stays at the defect here, since this thin cell's gap is wider or its own atoms hold it.", "With the passivant: Other charges were tried only in r²SCAN, which gave none that HSE06 took up. This cell can't show a shallow level.", "With the passivant: The defect may have further levels in its own layer's wider gap, since a charge whose orbital lies in the bands of Si₀.₇₅Ge₀.₂₅ can't be kept on it here.", "With the passivant: In charge 0 it lies 0.8 Å into the amorphous SiO₂ from interface 4, the lower (001) face of Si₀.₇₅Ge₀.₂₅ under SiO₂."], "conventions": "Edges, levels and orbitals count from each functional's own valence edge of Si₀.₇₅Ge₀.₂₅, where that layer comes nearest to the bare defect. A built-in field makes that edge vary with depth, which moves any energy that changes the charge. A binding energy is what it takes to remove the passivant, and a reaction energy is negative where passivation gives energy off. An energy at an edge or at mid-gap has the Fermi level there in Si₀.₇₅Ge₀.₂₅, and each defect in its lowest held charge. Atoms keep their numbers in the clean stack, added ones follow those, and z runs across the layers. Each near atom is at its periodic image nearest the defect, so a bond may cross the cell's edge. An IAO charge is an atom's charge in our DFT code's intrinsic atomic orbitals.", "band_edges_eV": {"HSE06": {"Si₀.₇₅Ge₀.₂₅": {"valence": 0.0, "conduction": 0.91}, "amorphous HfO₂": {"valence": -3.5, "conduction": 2.05}, "amorphous SiO₂": {"valence": -4.07, "conduction": 3.4}}, "HISS": {"Si₀.₇₅Ge₀.₂₅": {"valence": 0.0, "conduction": 1.17}, "amorphous HfO₂": {"valence": -3.94, "conduction": 2.42}, "amorphous SiO₂": {"valence": -4.61, "conduction": 3.93}}, "TASK": {"Si₀.₇₅Ge₀.₂₅": {"valence": 0.0, "conduction": 0.84}, "amorphous HfO₂": {"valence": -3.25, "conduction": 2.07}, "amorphous SiO₂": {"valence": -3.86, "conduction": 4.64}}, "r²SCAN": {"Si₀.₇₅Ge₀.₂₅": {"valence": 0.0, "conduction": 0.57}, "amorphous HfO₂": {"valence": -2.99, "conduction": 1.46}, "amorphous SiO₂": {"valence": -3.46, "conduction": 2.9}}, "G₀W₀ from HSE06, in the bulk crystal, on HSE06's scale, with no like correction to the defect's levels": {"known_error": "G₀W₀'s edges aren't shown to be better than the hybrids'. It has no vertex terms or vibrations, its gap of Si is 1.41 eV, or 26% over the 1.12 measured at room temperature, and a start from r²SCAN made seven crystals' gaps 6 to 15% narrower.", "Si₀.₇₅Ge₀.₂₅": {"valence": -0.55, "conduction": 0.63}}}, "binding_energy_eV": {"against a free NH₂ radical": {"with both in charge 0": {"HSE06": 4.28, "HISS": 4.38, "r²SCAN": 4.3}, "at the valence edge": {"HSE06": 4.28, "HISS": 4.31, "r²SCAN": 4.3}, "at mid-gap": {"HSE06": 4.28, "HISS": 4.38, "r²SCAN": 4.3}, "at the conduction edge": {"HSE06": 4.06, "HISS": 4.25, "r²SCAN": 4.21}}}, "reaction_energy_at_mid-gap_eV": {"exchanging atoms with N₂ molecules and H₂ molecules": {"HSE06": -2.8, "HISS": -3.03, "r²SCAN": -2.82}, "from NH₃, giving off 1/2 H₂": {"HSE06": -1.68, "HISS": -1.8, "r²SCAN": -1.83}}, "effect on the gap of Si₀.₇₅Ge₀.₂₅": {"bare, it has a deep level in the gap; with the passivant, it is neutral across the gap": ["HSE06", "HISS", "r²SCAN"]}, "lowest_held_charges_as_the_Fermi_level_rises_through_that_gap": {"bare": {"HSE06": ["0", "−1"], "HISS": ["+1", "0", "−1"], "TASK": ["0", "−1"], "r²SCAN": ["0", "−1"]}, "passivated": {"HSE06": ["0"], "HISS": ["0"], "r²SCAN": ["0"]}}, "charge_transition_levels_eV": {"bare": {"+1/0": {"HSE06": -0.04, "HISS": 0.07, "TASK": -0.43, "r²SCAN": -0.28}, "0/−1": {"HSE06": 0.7, "HISS": 1.04, "TASK": 0.47, "r²SCAN": 0.48}}, "passivated": "No deep level was found."}, "agreement_of_the_functionals": {"spread_of_the_binding_energy_at_mid-gap": "0.10 eV, or 2% of HSE06's binding energy", "all_give_the_reaction_with_the_elements_one_sign": true, "all_give_one_effect_on_the_gap": true}, "bare_at_mid-gap_in_HSE06": [{"charge": "0", "net_spin_moment_mu_B": 1, "atoms": [{"atom": "Si4", "bonds_angstrom": {"O110": 1.636, "Ge10": 2.368, "Ge15": 2.374}, "bond_angles_degrees": [101.9, 104.2, 111.8], "iao_charge": 0.57, "iao_charge_in_the_clean_stack": 0.73}], "largest_move_of_a_host_atom_angstrom": {"within 5 Å": 0.04, "beyond": 0.01}, "hirshfeld_spins": {"Si4": 0.58}, "hyperfine_couplings_MHz": [{"atom": "Si4", "isotope": "Si-29", "isotropic": -480.3, "principal_values": [-606.5, -418.7, -415.6]}, {"atom": "O110", "isotope": "O-17", "isotropic": -27.8, "principal_values": [-44.9, -19.6, -18.9]}, {"atom": "Si20", "isotope": "Si-29", "isotropic": -24.0, "principal_values": [-33.6, -19.6, -18.8]}, {"atom": "Si19", "isotope": "Si-29", "isotropic": -22.0, "principal_values": [-30.6, -18.3, -17.1]}], "localised_orbitals": [{"eV": -0.48, "spin": "up", "filling": 1.0, "share_on_the_near_atoms": 0.71, "largest_shares": {"Si4": 0.37, "Ge10": 0.09, "Ge15": 0.06}}, {"eV": 1.23, "spin": "down", "filling": 0.0, "share_on_the_near_atoms": 0.68, "largest_shares": {"Si4": 0.37, "Ge10": 0.07, "Ge15": 0.07}}], "included_correction_for_periodic_images_eV": 0.0}], "passivated_in_HSE06": [{"charge": "0", "net_spin_moment_mu_B": 0, "atoms": [{"atom": "N290", "bonds_angstrom": {"H291": 1.007, "H292": 1.007, "Si4": 1.696}, "bond_angles_degrees": [111.1, 121.5, 121.7], "iao_charge": -0.95}, {"atom": "H291", "bonds_angstrom": {"N290": 1.007}, "iao_charge": 0.31}, {"atom": "H292", "bonds_angstrom": {"N290": 1.007}, "iao_charge": 0.32}, {"atom": "Si4", "bonds_angstrom": {"O110": 1.629, "N290": 1.696, "Ge10": 2.362, "Ge15": 2.364}, "bond_angles_degrees": [101.2, 104.2, 110.8, 111.4, 112.3, 115.8], "iao_charge": 1.03, "iao_charge_in_the_clean_stack": 0.73}], "new_bonds_angstrom": {"Si4–N290": 1.7, "N290–H291": 1.01, "N290–H292": 1.01}, "largest_move_of_a_host_atom_angstrom": {"within 5 Å": 0.07, "beyond": 0.04}, "included_correction_for_periodic_images_eV": 0.0, "near_atoms_angstrom": {"N290": [0.01, 0.0, -0.19], "H292": [0.94, -0.29, -0.46], "H291": [-0.2, 0.91, -0.55], "Si4": [-0.74, -0.62, 1.2], "O110": [-1.9, -1.7, 0.81], "O115": [2.29, 2.1, -0.01], "Ge15": [0.76, -1.82, 2.57], "O152": [0.33, 2.86, -1.55], "Ge10": [-1.98, 0.94, 2.47], "Si185": [1.96, 2.56, -1.51], "O199": [2.4, 1.38, -2.51], "O155": [-2.47, -2.0, -2.24], "Si7": [2.4, -3.01, 1.36], "O108": [3.48, -1.84, 1.09], "O117": [2.01, -3.63, -0.1], "O109": [-1.96, 3.65, 1.04], "Si3": [-2.84, -2.95, 1.26], "O177": [3.38, -2.12, -1.8], "Si228": [-0.76, 4.09, -1.68], "Si257": [2.62, -3.54, -1.6], "O194": [-2.38, 3.82, -1.73], "Si19": [-3.3, -0.47, 3.91], "Si20": [-0.49, -3.2, 4.06]}}], "hydrogen's_vibrations_in_r²SCAN": {"charge": "0", "stretches_with_only_that_bond's_atoms_moving_per_cm": [{"bond": "N290–H292", "length_angstrom": 1.009, "with_H": {"harmonic": 3587, "anharmonic_fundamental": 3445}, "with_D": {"harmonic": 2621, "anharmonic_fundamental": 2545}}]}, "charges_tried_and_not_held_with_the_passivant": {"r²SCAN": {"+2": "a hole lay in the stack's own filled states, wholly or in part", "+1": "a hole lay in the stack's own filled states, wholly or in part"}}, "run_times": ["r²SCAN relaxation in our DFT code, 14 runs (288 to 291 atoms): 176 to 881 s each on 16 vCPUs (AMD EPYC, AMD EPYC 9R45, Intel Xeon).", "search of the defect's forms with the learned potential PET-MAD, 3 runs (288 to 291 atoms): 193 to 687 s each on 16 vCPUs (AMD EPYC, Intel Xeon).", "r²SCAN single point with a search for lower states in our DFT code, 5 runs (288 to 291 atoms): 209 to 586 s each on 32 vCPUs (AMD EPYC, Intel Xeon).", "r²SCAN rough single points on the proposed forms in our DFT code, 6 runs (288 to 291 atoms): 106 to 362 s each on 16 vCPUs (AMD EPYC, Intel Xeon, Intel Xeon 6975P-C).", "r²SCAN relaxation in our DFT code, 3 runs (288 to 291 atoms): 195 to 1,310 s each on 32 vCPUs (AMD EPYC, Intel Xeon).", "HSE06 relaxation in our DFT code (289 atoms): 642 s on 32 vCPUs (AMD EPYC).", "HSE06 single point with a search for lower states in our DFT code, 4 runs (288 to 289 atoms): 78 to 87 s each on one H200.", "HSE06 relaxation in our DFT code, 3 runs (288 atoms): 27 to 43 s each on one H200.", "HISS single point with a search for lower states in our DFT code, 3 runs (288 atoms): 98 to 116 s each on one H200.", "HISS single point with a search for lower states in our DFT code, 2 runs (289 to 291 atoms): 105 to 134 s each on one H100.", "TASK single point with a search for lower states in our DFT code, 4 runs (288 to 289 atoms): 211 to 557 s each on 32 vCPUs (AMD EPYC).", "relaxations with a learned potential, and not DFT, 2 runs (291 atoms): 12 to 18 s each on one shared H100.", "r²SCAN relaxation in our DFT code (291 atoms): 21 s on one H100.", "HSE06 relaxation in our DFT code (291 atoms): 34 s on one H100.", "HSE06 single point with a search for lower states in our DFT code (291 atoms): 81 s on one H100.", "r²SCAN displacements of hydrogen in our DFT code (291 atoms): 915 s on 16 vCPUs (Intel Xeon)."]}